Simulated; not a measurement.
{"formula": "Y2Pd2Ag", "space_group": "P4/mbm", "property": "plasma frequency and Fermi velocity", "method": {"name": "r²SCAN", "program": "The DFT code and BoltzTraP2 26.3.1", "known_error": "In our tests on 28 metals, its plasma frequencies missed the measured ones by 13% in the median and were mostly too high, most of all in the magnets Fe and FeSn, at 1.7 and 2.6 times the measured."}, "notes": ["BoltzTraP2 interpolated the bands from 1575 irreducible k-points. The sums over the Fermi surface are at 300 K, without spin–orbit coupling. The plasma frequency is Drude's, unscreened. All electrons are taken to have one mean free path λ, which isn't calculated. Correlations that make electrons heavier are left out."], "structure": {"cell": {"a": 7.62, "c": 3.691}, "sites": [["Y", "4g", 0.1714, 0.6714, 0], ["Pd", "4h", 0.3697, 0.8697, 0.5], ["Ag", "2b", 0, 0, 0.5]], "relaxed_in": "r²SCAN", "starting_structure": "a calculated one from the Open Quantum Materials Database"}, "values": {"plasma_frequency_eV": 3.81, "rms_fermi_velocity_1e5_m_per_s": 4.51, "resistivity_times_mean_free_path_1e-16_ohm_m2": 17.5, "lowest_plasma_frequency_eV": 3.79, "highest_plasma_frequency_eV": 3.84, "resistivity_times_mean_free_path_along_best_axis_1e-16_ohm_m2": 16.1, "resistivity_times_mean_free_path_along_worst_axis_1e-16_ohm_m2": 18.3}, "ground_state": {"method": "r²SCAN", "program": "dft", "energy_above_hull_meV_per_atom": 3, "magnetic_order": "none"}, "notes_on_the_results": {"notes": ["The plasma frequency is 3.79 eV in the ab plane and 3.84 along c, with a root mean square of 3.81. On their own k-mesh, these sums have 0.59 states per eV and atom at the Fermi level.", "The resistivity times λ is 18.3 × 10⁻¹⁶ Ω m² in the ab plane and 16.1 along c, with a harmonic mean of 17.5."]}, "run_times": {"this_property": ["r²SCAN single point with band energies (10 atoms, 275 k-points, bands at 48 k-points): 17 s on 4 vCPUs (AMD EPYC).", "r²SCAN single point with band energies, 9 runs (10 atoms, 275 k-points): from 10 s (bands at 110 k-points) to 57 s (bands at 787 k-points) on 16 vCPUs (AMD EPYC), summing to 3.2 min.", "BoltzTraP2, band interpolation and Boltzmann transport, 5 runs (10 atoms, 9 bands): from 7 s (48 irreducible k-points) to 22 s (1,575 irreducible k-points) on 4 vCPUs (AMD EPYC), summing to 59 s.", "Together these used 56 vCPU-minutes."]}}